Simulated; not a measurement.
{"formula": "TaWFe4", "space_group": "F-43m", "property": "magnetic ground state among collinear orders", "method": {"name": "r²SCAN", "program": "dft", "known_error": "On metals of V to Ni other than oxides and halides in our tests, it told rightly whether a magnet has a net moment or is an antiferromagnet in 82 of 96, made strong magnets' net moments 14% too large on average, and gave moments to 13 of 22 that have no magnetic order. Its competing phases and elements may have used any of our builds. Put on one zero, their energies agreed within 0.13 meV per atom in nine of ten, but about one magnetic run in fifty ended in another state."}, "notes": ["The moments are spins alone, and a site's is that within a sphere whose radius is about 0.4 of its atom's shortest bond.", "The values with spin–orbit coupling rest on a further run, with no atom moved and the spins started along c. All the others leave it out.", "Moments that are too large can reverse the polarisation's sign, as they do in iron.", "r²SCAN puts the magnetic metals Cr, Fe and Co too low in energy beside many of their compounds, so one that has been made can seem unstable, most of all where that element is among its competing phases.", "In our tests r²SCAN made most magnetic metals' net moments too large, a few by over half. A weak moment can be several times too large, and even a large one may not be real."], "caution": "Some of these results are doubtful; see the notes after them.", "structure": {"cell": {"a": 6.808}, "sites": [["Ta", "4a", 0, 0, 0], ["W", "4c", 0.25, 0.25, 0.25], ["Fe", "16e", 0.6247, 0.6247, 0.6247]], "relaxed_in": "r²SCAN", "starting_structure": "a calculated one from the Alexandria database"}, "values": {"magnetic_order": "ferromagnetic", "kind_of_order_is_decided_in_this_method": true, "net_moment_μB_per_formula_unit": 9.59, "magnetisation_T": 1.42, "site_moments_μB": {"Ta": -0.13, "W": 0.25, "Fe": 2.49}, "spin_polarisation_at_fermi_level_percent": -15, "with_spin_orbit": {"sizes_of_spin_moments_μB": {"W": 0.24, "Fe": 2.48}, "net_spin_moment_μB_per_formula_unit": 9.56}, "without_it_on_the_same_k_points": {"sizes_of_spin_moments_μB": {"W": 0.26, "Fe": 2.48}, "net_spin_moment_μB_per_formula_unit": 9.59}, "list_of_orders": [{"order": "parallel spins", "energy_meV_per_magnetic_atom": 0}, {"order": "spins opposed in 1/4 of the Fe–Fe pairs at 2.41 Å and half at 4.17 Å", "energy_meV_per_magnetic_atom": 40}, {"order": "spins opposed in 1/3 of the Fe–Fe pairs at 2.41 Å and 2/3 at 4.17 Å", "energy_meV_per_magnetic_atom": 130}, {"order": "spins opposed in 2/3 of the Fe–Fe pairs at 2.41 Å and 1/3 at 4.17 Å", "energy_meV_per_magnetic_atom": 226}]}, "ground_state": {"method": "r²SCAN", "program": "dft", "energy_above_hull_meV_per_atom": 69}, "notes_on_the_results": {"notes": ["By their coarse meshes of k-points, the list's energies can be several meV off.", "The polarisation is averaged over about 0.1 eV, and is negative since it favours the minority spin.", "This is the lowest state found from eight collinear starts. The list's distances and energies, per Fe, are from rougher runs with fewer k-points, on the structure relaxed from parallel spins. With the two compared states relaxed and with the full k-points, the best other state lies 32 meV per Fe higher. The list leaves out further states, from +88 up."]}}